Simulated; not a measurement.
{"formula": "C10H9NO5S", "space_group": "P-1", "property": "Bader charges", "method": {"name": "r²SCAN+rVV10, with Bader's analysis of the density", "program": "our DFT code", "known_error": "In our tests on over 100 crystals, our DFT code's and VASP's mean charges of an element differed by 0.01 e in the median, and by about 0.3 e at most, in perchlorates, where our DFT code's match a calculation with all the electrons."}, "notes": ["Sites are numbered by element in the order of the structure's list, and are given only where an element's atoms differ by 0.05 e or more.", "A Bader charge is not an oxidation state: in a salt it's usually smaller, and in an alloy it also counts how the atoms share the space.", "Our own script averages the atoms' charges, and gives any maximum of the density on a bond between two like atoms of a non-metal or metalloid to those atoms.", "The remaining notes are on the crystal's structure and ground state.", "In a crystal of molecules, the gap in r²SCAN+rVV10 was typically 35 to 45% narrower than by G₀W₀ in our tests."], "structure": {"cell": {"a": 7.717, "b": 8.198, "c": 8.7, "alpha": 104.74, "beta": 100.57, "gamma": 94.51}, "sites": [["C", "2i", -0.0002, 0.2658, 0.1807], ["C", "2i", 0.05, 0.754, 0.2564], ["C", "2i", 0.0548, 0.2985, 0.0359], ["C", "2i", 0.0726, 0.7705, 0.1068], ["C", "2i", 0.1099, 0.3354, 0.7397], ["C", "2i", 0.2147, 0.384, 0.0305], ["C", "2i", 0.2408, 0.4016, 0.8811], ["C", "2i", 0.2486, 0.9037, 0.7601], ["C", "2i", 0.3546, 0.7781, 0.6698], ["C", "2i", 0.4772, 0.2655, 0.5318], ["H", "2i", 0.1315, 0.3549, 0.6257], ["H", "2i", 0.153, 0.8067, 0.3649], ["H", "2i", 0.1461, 0.9364, 0.6725], ["H", "2i", 0.3166, 0.4332, 0.1404], ["H", "2i", 0.337, 1.021, 0.8275], ["H", "2i", 0.363, 0.4705, 0.8741], ["H", "2i", 0.3576, 0.2765, 0.4486], ["H", "2i", 0.4465, 0.2005, 0.6197], ["H", "2i", 0.4497, 0.6084, 0.4078], ["O", "2i", 0.078, 0.3151, 0.3216], ["O", "2i", 0.2888, 0.0538, 0.1433], ["O", "2i", 0.381, 0.6432, 0.6945], ["O", "2i", 0.4114, 0.7834, 0.0837], ["O", "2i", 0.4128, 0.8399, 0.5583], ["N", "2i", 0.1631, 0.8379, 0.8697], ["S", "2i", 0.2596, 0.8738, 0.0666]], "relaxed_in": "r²SCAN+rVV10", "starting_structure": "a measured one from the Crystallography Open Database"}, "values": {"mean_charges_e": {"C": 0.37, "H": 0.1, "O": -1.26, "N": -1.42, "S": 3.11}, "charges_of_unlike_sites_e": {"C1": 1.51, "C2": 0.0, "C3": 0.0, "C4": -0.25, "C5": -0.02, "C6": 0.02, "C7": -0.01, "C8": 0.36, "C9": 1.7, "C10": 0.38, "H1": 0.12, "H2": 0.1, "H3": 0.09, "H4": 0.11, "H5": 0.13, "H6": 0.11, "H7": 0.1, "H8": 0.06, "H9": 0.07, "O1": -1.2, "O2": -1.35, "O3": -1.22, "O4": -1.36, "O5": -1.16}, "mean_basin_volumes_Å3": {"C": 9.2, "H": 6.2, "O": 17.4, "N": 11.2, "S": 5.9}}, "ground_state": {"method": "r²SCAN+rVV10", "program": "our DFT code", "energy_above_hull_meV_per_atom": 265, "magnetic_order": "none"}, "notes_on_the_results": {"notes": ["The basins leave out 3% of the cell, where the density is under 0.001 electrons per bohr³.", "The remaining notes are on the crystal's structure and ground state.", "Its volume ends 5% smaller than in the measured structure from which it began. The calculation leaves out thermal and zero-point expansion."]}, "run_times": {"this_property": ["Our DFT code, r²SCAN+rVV10 single point with Bader charges (52 atoms, 96 k-points): 37 s on 16 vCPUs (AMD EPYC)."]}}